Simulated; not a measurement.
{"formula": "BiTa3O9", "space_group": "P2_1/m", "property": "band gap", "method": {"name": "HSE06, without phonons or spin–orbit coupling, but for the values that name the coupling", "program": "dft"}, "notes": ["The change that spin–orbit coupling makes to the gap is from HSE06 made self-consistent with it.", "Coordinates of k are in the reciprocal axes of the conventional cell."], "structure": {"cell": {"a": 5.393, "b": 7.545, "c": 8.25, "beta": 92.55}, "sites": [["Bi", "2e", 0.0409, 0.25, 0.438], ["Ta", "2a", 0, 0, 0], ["Ta", "4f", 0.4729, 0.0062, 0.6995], ["O", "2e", 0.087, 0.25, 0.9838], ["O", "2e", 0.3518, 0.25, 0.6601], ["O", "2e", 0.435, 0.25, 0.3122], ["O", "4f", 0.1573, 0.5563, 0.789], ["O", "4f", 0.2664, 0.537, 0.4681], ["O", "4f", 0.3176, 0.55, 0.1228]], "relaxed_in": "r²SCAN", "starting_structure": "a calculated one from the Alexandria database"}, "values": {"band_gap_eV": 4.29, "gap_type": "direct", "valence_top_at": "zone-boundary point k = (0, 0, 0.5)", "conduction_bottom_at": "zone-boundary point k = (0, 0, 0.5)", "least_direct_gap_eV": 4.29, "band_gap_with_spin_orbit_eV": 4.04, "least_direct_gap_with_spin_orbit_eV": 4.04}, "ground_state": {"method": "r²SCAN", "program": "dft", "energy_above_hull_meV_per_atom": 11, "band_gap_eV": 3.42, "band_gap_with_spin_orbit_eV": 3.22, "magnetic_order": "none"}, "notes_on_the_results": {"notes": ["The valence bands are as high at the zone-boundary point k = (0.5, 0, 0), to within 0.01 eV."], "on_the_method": {"known_error": "In our tests on 35 oxides of early transition metals to which it gave over 4 eV, HSE06's gap was always wider than the measured one, mostly an edge of absorption, by 1.0 eV on average."}}, "run_times": {"this_property": ["HSE06 single point with band energies, 2 runs (26 atoms): 15 s (12 k-points, bands at 2 k-points) and 22 s (16 k-points, bands at 3 k-points) on 16 vCPUs (AMD EPYC).", "HSE06+SOC single point with band energies (26 atoms, 12 k-points, bands at 2 k-points): 1.8 min on 32 vCPUs (AMD EPYC).", "Together these used 66 vCPU-minutes."]}}